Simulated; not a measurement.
{"formula": "Fe3Sn4", "space_group": "C2/m", "property": "phonon-limited electrical resistivity", "method": {"name": "Harmonic phonons and their coupling to each spin's electrons by linear response in PBEsol, without spin–orbit coupling, and then the Boltzmann equation with the spins held in the ground state's order, whose result our own script scales to the converged plasma energies", "program": "dft", "known_error": "It leaves out magnons and disorder of the spins, and in our tests it gave 0.24 to 0.79 times the measured resistivities of seven magnets that are ordered at 300 K, and Fe's current a polarisation of 21%, against 77% measured in a film (arXiv:2412.20531)."}, "notes": ["The mesh of phonons stands for a supercell 11 Å wide.", "The resistivity that is given without an axis is the inverse of the conductivity's mean over directions, any mean free path is a mean too, and each plasma energy a root mean square.", "Magnons and disorder of the spins are left out. They add to the resistivity and mix the two spins' currents, the more so the nearer the ordering temperature is, which isn't calculated here.", "A magnet's phonons are interpolated plainly, with no correction from the mesh for the Fermi surface, which can put λ a fifth or more off.", "These numbers are for spins that are held in order, which can itself make directions differ. If the real crystal orders only below 300 K, or not at all, then at 300 K its current isn't polarised, and any disordered moments may scatter more than the phonons do.", "It's in PBEsol since we don't run r²SCAN's linear response on magnets.", "The remaining notes are on the crystal's structure and ground state.", "r²SCAN puts the magnetic metals Cr, Fe and Co too low in energy beside many of their compounds, so one that has been made can seem unstable, most of all where that element is among its competing phases. r²SCAN puts grey tin, the reference for Sn, about 0.1 eV per atom too far below white tin, the metal (against the real difference in Mehl et al., arXiv:2010.07168). So a metal's formation energy can be about 0.1 eV too high for each Sn atom, as our fit to measured intermetallics also finds, with a wide scatter. That changes its energy above the hull only where elemental Sn is a competing phase.", "r²SCAN can give a metal moments that are too large, or that the real one lacks, and can choose the wrong order."], "caution": "Some of these results are doubtful; see the notes after them.", "values": {"resistivity_300K_microohm_cm": 69, "principal_resistivity_300K_microohm_cm": [35, 100, 190], "current_weighted_mean_free_path_300K_nm": 3.3, "size_of_the_currents_spin_polarisation_percent": 0, "carriers_by_spin": {"each": {"plasma_energy_eV": 1.8, "states_at_fermi_level_per_eV_per_atom": 0.35, "electron_phonon_coupling_lambda": 0.39, "transport_electron_phonon_coupling": 0.39}}}, "structure": {"cell": {"a": 12.493, "b": 4.207, "c": 5.342, "beta": 108.24}, "sites": [["Fe", "2a", 0, 0, 0], ["Fe", "4i", 0.2122, 0, 0.3619], ["Sn", "4i", 0.1741, 0, 0.8246], ["Sn", "4i", 0.4353, 0, 0.684]], "relaxed_in": "r²SCAN", "starting_structure": "a calculated one from the Alexandria database"}, "ground_state": {"method": "r²SCAN", "program": "dft", "energy_above_hull_meV_per_atom": 117, "magnetic_order": "antiferromagnetic"}, "notes_on_the_results": {"notes": ["The values aren't for the structure given, but for the one to which it relaxes again in PBEsol, where its volume is 6.1% smaller. The moments within its atoms' spheres are 26% below the ground state's.", "The two spins conduct alike along every direction, so the current isn't polarised.", "Any mean free path isn't scaled to the converged plasma energies, and its convergence wasn't checked. With an eighth of the points on the mesh for the Fermi surface, the resistivity differs by up to 4%. For any spin that carries much of the current, the full mesh's density of states is within 3% of the converged one. The phonons' own mesh wasn't refined. The phonons were calculated directly at none of the wavevectors that would double the magnetic cell, so an instability there could be missed."]}, "run_times": {"this_property": ["PBEsol single point (14 atoms, 36 k-points, spin-polarised): 18 s on 4 vCPUs (Intel Xeon).", "PBEsol single point (14 atoms, 400 k-points, spin-polarised): 14 s on 16 vCPUs (AMD EPYC).", "PBEsol relaxation (14 atoms, 144 k-points, spin-polarised, 6 steps): 43 s on 16 vCPUs (Intel Xeon).", "PBEsol DFPT electron–phonon coupling with its ground state and Boltzmann resistivity (14 atoms, 243 k-points, 9-point q-mesh, 4,608-point fine k- and q-mesh, spin-polarised): 12 h on 60 vCPUs (Intel Xeon).", "Together these used 739 vCPU-hours."]}}